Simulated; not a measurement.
{"formula": "NH4Y(SO4)2·H2O", "space_group": "P2_1/c", "property": "band gap", "method": {"name": "HSE06, without phonons or spin–orbit coupling, but for the values that name the coupling", "program": "dft"}, "notes": ["Coordinates of k are in the reciprocal axes of the conventional cell."], "structure": {"cell": {"a": 10.199, "b": 8.357, "c": 10.286, "beta": 119.42}, "sites": [["N", "4e", 0.2076, 0.1684, 0.1769], ["H", "4e", 0.1002, 0.1723, 0.1606], ["H", "4e", 0.232, 0.0578, 0.1519], ["H", "4e", 0.2829, 0.1988, 0.2863], ["H", "4e", 0.2168, 0.2521, 0.1097], ["H", "4e", 0.3117, 0.5238, 0.4689], ["H", "4e", 0.4373, 0.5584, 0.6293], ["Y", "4e", 0.2551, 0.6386, 0.0379], ["S", "4e", 0.0584, 0.6362, 0.1838], ["S", "4e", 0.494, 0.2063, 0.5985], ["O", "4e", 0.074, 0.7423, 0.5863], ["O", "4e", 0.079, 0.7119, 0.3224], ["O", "4e", 0.0948, 0.066, 0.394], ["O", "4e", 0.1744, 0.514, 0.214], ["O", "4e", 0.3335, 0.5851, 0.5578], ["O", "4e", 0.3765, 0.6233, 0.9001], ["O", "4e", 0.4017, 0.0893, 0.6266], ["O", "4e", 0.4033, 0.2093, 0.9577], ["O", "4e", 0.4476, 0.678, 0.2763]], "relaxed_in": "r²SCAN", "starting_structure": "a measured one from the Crystallography Open Database"}, "values": {"band_gap_eV": 7.6, "gap_type": "direct", "valence_top_at": "Γ", "conduction_bottom_at": "Γ", "least_direct_gap_eV": 7.6, "band_gap_with_spin_orbit_eV": 7.6}, "ground_state": {"method": "r²SCAN", "program": "dft", "energy_above_hull_meV_per_atom": 0, "band_gap_eV": 6.4, "magnetic_order": "none"}, "notes_on_the_results": {"notes": ["The valence bands are as high at a point near k = (0.03, 0, 0.18), to within 0.01 eV.", "Spin–orbit coupling doesn't change the gap in r²SCAN on this structure, and so is taken not to change HSE06's."], "on_the_method": {"known_error": "In our tests on 19 crystals other than halides to which it gave over 6 eV, HSE06 missed the measured gap, mostly an edge of absorption, by 0.65 eV on average, and was usually too narrow."}}, "run_times": {"this_property": ["HSE06 single point with band energies (76 atoms, 8 k-points, bands at 5 k-points): 34 s on 32 vCPUs (AMD EPYC).", "r²SCAN+SOC single point with band energies (76 atoms, 16 k-points, with a search for the band edges over many further k-points): 59 s on 16 vCPUs (AMD EPYC).", "Together these used 34 vCPU-minutes.", "Of these, the runs added for a study of the band edges with spin–orbit coupling (methods run: r²SCAN+SOC) used 16 vCPU-minutes.", "A calculation may also rest on runs that weren't added for it."]}}